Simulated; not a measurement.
{"formula": "MnTa3S8", "space_group": "P6_3mc", "property": "electric field gradients and quadrupole couplings", "method": {"name": "r²SCAN", "program": "dft", "known_error": "In our tests on 74 crystals, none a known magnet or with a U, 83 quadrupole couplings lay typically 10% from the measured ones, but small ones can be far off, and in four salts with nearly degenerate d orbitals Fe's Mössbauer splittings were mostly 1.6 to 3 times too large."}, "notes": ["The gradients are for atoms at rest. Vzz is the tensor's principal value of largest size. A coupling is the size of eQVzz/h, for the isotope's tabulated quadrupole moment Q (Stone, IAEA, INDC(NDS)-0833, 2021). A site's number counts its element's sites in the structure's order.", "Spin–orbit coupling is left out, which can move the gradients at and beside Ta. In our tests it moved some heavy elements' by next to nothing, and Bi's in Bi₂Se₃ by over half.", "The gradients are those of the magnetic state, whose order, uneven filling of the orbitals or slight distortion can give a site a gradient or an asymmetry that the structure's symmetry forbids. Where it makes a site's atoms differ, the largest is given. An NQR line leaves out the hyperfine field of that order, which would split it.", "The remaining notes are on the crystal's structure and ground state.", "Without a U, r²SCAN can turn an insulating sulfide or selenide with moments into a metal, as r²SCAN did GaV₄S₈ in our tests, though most such metals had no gap in HSE06 either.", "r²SCAN can give a metal moments that are too large, or that the real one lacks, and can choose the wrong order."], "caution": "Some of these results are doubtful; see the notes after them.", "values": {"sites": {"Mn": {"Vzz_1e21_V_per_m2": -0.71, "asymmetry": 0.0, "Vzz_axis": "along c", "isotope": "55Mn", "quadrupole_coupling_size_MHz": 5.67, "highest_NQR_line_MHz": 1.7}, "Ta": {"Vzz_1e21_V_per_m2": 13.0, "asymmetry": 0.38, "isotope": "181Ta", "quadrupole_coupling_size_MHz": 997, "highest_NQR_line_MHz": 210}, "S1": {"Vzz_1e21_V_per_m2": -1.09, "asymmetry": 0.0, "isotope": "33S", "quadrupole_coupling_size_MHz": 1.83, "highest_NQR_line_MHz": 0.914}, "S2": {"Vzz_1e21_V_per_m2": -1.64, "asymmetry": 0.0, "isotope": "33S", "quadrupole_coupling_size_MHz": 2.76, "highest_NQR_line_MHz": 1.38}, "S3": {"Vzz_1e21_V_per_m2": -3.22, "asymmetry": 0.82, "isotope": "33S", "quadrupole_coupling_size_MHz": 5.4, "highest_NQR_line_MHz": 2.99}, "S4": {"Vzz_1e21_V_per_m2": -1.71, "asymmetry": 0.18, "isotope": "33S", "quadrupole_coupling_size_MHz": 2.86, "highest_NQR_line_MHz": 1.44}}}, "structure": {"cell": {"a": 6.937, "c": 11.701}, "sites": [["Mn", "2b", "1/3", "2/3", 0], ["Ta", "6c", 0.1664, 0.8336, 0.2534], ["S", "2a", 0, 0, 0.128], ["S", "2b", "1/3", "2/3", 0.3781], ["S", "6c", 0.1655, 0.8345, 0.8702], ["S", "6c", 0.4966, 0.5034, 0.1286]], "relaxed_in": "r²SCAN", "starting_structure": "a calculated one from the Alexandria database"}, "ground_state": {"method": "r²SCAN", "program": "dft", "energy_above_hull_meV_per_atom": 27, "magnetic_order": "ferromagnetic"}, "notes_on_the_results": {"notes": ["By Löwdin's projections, Mn's d orbitals hold 5.35 electrons, and dxy + dx²−y² − (dxz + dyz)/2 − dz² is −0.03, with z along the axis of Vzz. These counts move charge from anions to cations, so they compare only between sites with like neighbours, and to about 0.03 electron. A positive imbalance makes Vzz more positive, but uneven p orbitals, which aren't counted, often outweigh it.", "At Ta, S1, S2, S3 and S4, a coarser mesh of k-points may change the gradient by up to a quarter, or by 0.04 × 10²¹ V/m² where it is small.", "Where the asymmetry is near 1, Vzz's sign and axis say little."]}, "run_times": {"this_property": ["r²SCAN single point with electric field gradients, 2 runs (24 atoms, spin-polarised): 46 s (245 k-points) and 3.0 min (486 k-points) on 16 vCPUs.", "r²SCAN single point (24 atoms, 240 k-points, spin-polarised): 1.8 min on 16 vCPUs (Intel Xeon).", "Together these used 89 vCPU-minutes."]}}